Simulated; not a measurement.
{"formula": "V3Cr2Fe", "space_group": "P4/mmm", "property": "relaxed structure and formation energy", "method": {"name": "r²SCAN", "program": "dft", "known_error": "On magnetic metals in our tests, it missed measured formation enthalpies by 0.08 eV per atom and volumes by 2% on average. Its competing phases and elements may have used any of our builds. Put on one zero, their energies agreed within 0.13 meV per atom in nine of ten, but about one magnetic run in fifty ended in another state."}, "notes": ["A learned potential took the relaxation's first steps, and DFT finished it. No distortion of lower symmetry was looked for, except any that an order of spins or orbitals brings, so the crystal may be unstable against one.", "The hull is built from a list of measured and predicted phases of these elements, in the same method. Most of those were relaxed by a learned potential and then loosely by DFT, which in a few left the potential's cell as it was.", "In our tests the cohesive energies of 22 transition metals missed by 0.4 eV per atom on average, and a compound carries its elements' errors in proportion.", "The states at the Fermi level are averaged over about 0.1 eV.", "A label such as V1 counts that element's sites, in the structure's order.", "The formation energy is relative to bcc V, antiferromagnetic bcc Cr and ferromagnetic bcc Fe.", "Our list of phases has no other structure of this formula, so none was compared.", "r²SCAN puts the magnetic metals Cr, Fe and Co too low in energy beside many of their compounds, so one that has been made can seem unstable, most of all where that element is among its competing phases. In our tests, the formation energies of CoSb, Co₂P, Zr₂Co, HfCo₂, FeGe, FeSi and Cr₃Si lay about 0.1 to 0.2 eV per atom above measured ones, but those of Pt's alloys with Cr or Fe (CrPt₃, FePt, FePt₃ and Fe₃Pt) lay about as far below.", "r²SCAN can give a metal moments that are too large, or that the real one lacks, and can choose the wrong order."], "structure": {"cell": {"a": 2.948, "c": 8.744}, "sites": [["V", "1a", 0, 0, 0], ["V", "2g", 0, 0, 0.3338], ["Cr", "2h", 0.5, 0.5, 0.1693], ["Fe", "1d", 0.5, 0.5, 0.5]], "relaxed_in": "r²SCAN", "before_relaxation": {"source": "a calculated one from the Alexandria database", "space_group": "P4/mmm", "cell": {"a": 2.891, "c": 8.7}, "sites": [["V", "1a", 0, 0, 0], ["V", "2g", 0, 0, 0.3327], ["Cr", "2h", 0.5, 0.5, 0.1692], ["Fe", "1d", 0.5, 0.5, 0.5]]}}, "values": {"formation_energy_eV_per_atom": -0.057, "energy_above_hull_meV_per_atom": 0, "cohesive_energy_eV_per_atom": 4.33, "band_gap_eV": 0.0, "states_at_fermi_level_per_eV_per_atom": 0.45, "unenhanced_sommerfeld_coefficient_mJ_per_K2_per_mol_of_atoms": 1.05, "density_g_per_cm3": 6.83, "volume_Å3_per_atom": 12.66, "magnetic_order": "ferrimagnetic", "kind_of_order_is_decided_in_this_method": true, "net_moment_μB_per_formula_unit": 1.1, "dimensions_of_bonding": 3, "is_polar": false, "nearest_neighbours_Å": {"V–Cr": 2.53, "V–Fe": 2.54}, "neighbours": {"V1": "8 Cr at 2.56 Å and 6 V (2 at 2.92 and 4 at 2.95 Å)", "V2": "4 Cr at 2.53 Å, 4 Fe at 2.54 Å and 6 V (1 at 2.91, 1 at 2.92 and 4 at 2.95 Å)", "Cr": "8 V (4 at 2.53 and 4 at 2.56 Å), 1 Fe at 2.89 Å and 5 Cr (4 at 2.95 and 1 at 2.96 Å)", "Fe": "8 V at 2.54 Å, 2 Cr at 2.89 Å and 4 Fe at 2.95 Å"}, "lowest_mixture_of_other_formulas": [{"formula": "V3Fe", "space_group": "P4/mmm", "share_of_atoms": 0.667, "formation_energy_eV_per_atom": -0.085, "structure_is_by_analogy": true}, {"formula": "Cr", "share_of_atoms": 0.333}], "energy_above_that_mixture_meV_per_atom": 0}, "notes_on_the_results": {"notes": ["The relaxed crystal is itself among the listed phases, one from Alexandria."]}, "run_times": {"relaxation_and_ground_state": ["The learned potential PET-OMat, first guess at the structure, which DFT may not use (6 atoms): 9 s on 4 vCPUs (AMD EPYC).", "r²SCAN single point, 2 runs (6 atoms, spin-polarised): 18 s (128 k-points) and 37 s (486 k-points, light settings) on 4 vCPUs (AMD EPYC).", "r²SCAN relaxation, 2 runs (6 atoms, 486 k-points, 6 steps): 15 s and 22 s (spin-polarised) on 4 vCPUs (AMD EPYC).", "r²SCAN single point, 34 runs: from 8 s (6 atoms, 588 k-points, light settings) to 44 s (6 atoms, 588 k-points, spin-polarised, light settings) on 4 vCPUs (AMD EPYC), summing to 11 min.", "r²SCAN single point, 12 runs (12 atoms, spin-polarised, light settings): from 10 s (294 k-points) to 18 s (400 k-points) on 16 vCPUs (AMD EPYC), summing to 2.6 min.", "r²SCAN relaxation, 2 runs (12 atoms, 243 k-points, spin-polarised, 6 steps): 52 s to 2.4 min each on 16 vCPUs (AMD EPYC).", "r²SCAN single point with band energies (6 atoms, 1,152 k-points, bands at 256 k-points, spin-polarised): 10 s on 16 vCPUs (AMD EPYC).", "Together these used 2.4 vCPU-hours."]}}